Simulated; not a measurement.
{"formula": "Ag3(AsF6)F6", "space_group": "P-1", "property": "lattice thermal conductivity", "of": {"temperature_K": 600}, "method": {"name": "the phonons' Boltzmann equation with three-phonon, four-phonon and isotope scattering but none by spins, and wave-like tunnelling between branches, on forces from r²SCAN", "program": "The DFT code, phono3py 4.13 and FourPhonon 1.3, with our own scripts for the force constants", "known_error": "In our tests near 300 K, some in PBEsol, crystals that were too anharmonic for this method or had imaginary modes came out at 0.3 to 4 times the measured value."}, "notes": ["The crystal is taken as perfectly ordered, and any mixing of its elements on one kind of site, as in a solid solution, would usually lower the conductivity, and greatly if their masses differ widely.", "The forces are those of the ferrimagnetic state that was calculated, at 0 K. Heat that the spins carry is left out, and so is their scattering of phonons. That scattering would lower the lattice's part, above all where the spins are disordered. In our test at 300 K, MnF₂, MnO and MnTe, and NiO and Fe₂O₃ with a U, came out at 0.7 to 1.4 times their measured conductivities, but Cr₂O₃ at 3.4 times.", "An element's sites are numbered in the order in which the structure lists them.", "Wavevectors q are in the reciprocal axes of the conventional cell.", "The remaining notes are on the crystal's structure and ground state.", "r²SCAN can choose the wrong magnetic order, or give one to a crystal that really has none."], "caution": "Some of these results are doubtful; see the notes after them.", "structure": {"cell": {"a": 5.146, "b": 5.739, "c": 7.791, "alpha": 80.22, "beta": 84.95, "gamma": 86.46}, "sites": [["Ag", "1a", 0, 0, 0], ["Ag", "1b", 0, 0, 0.5], ["Ag", "1e", 0.5, 0.5, 0], ["As", "1h", 0.5, 0.5, 0.5], ["F", "2i", 0.1131, 0.9951, 0.7447], ["F", "2i", 0.169, 0.6541, 0.0746], ["F", "2i", 0.2568, 0.3619, 0.4177], ["F", "2i", 0.3044, 0.5094, 0.6903], ["F", "2i", 0.3517, 0.1951, 0.0625], ["F", "2i", 0.3663, 0.7788, 0.4095]], "relaxed_in": "r²SCAN", "starting_structure": "a calculated one from the Alexandria database"}, "values": {"conductivity_W_per_m_K": null}, "ground_state": {"method": "r²SCAN", "program": "dft", "energy_above_hull_meV_per_atom": 0, "magnetic_order": "ferrimagnetic"}, "notes_on_the_results": {"notes": ["The conductivity isn't settled, since at 600 K the calculated widths of its phonons are on average 27.0% of their frequencies, counting none as over 100%, and we trust this perturbation theory only up to 8%. Without four-phonon scattering, whose calculated rates are unsure once they are so high, the mean width would be 8.9%. The fitted force constants give no imaginary phonon.", "The solution itself came to 0.88 W/(m K), as a mean over directions. That and the figures below may be far off, and count as no values. In our tests, crystals that were too anharmonic mostly came out at 0.4 to 0.9 times their measured conductivities, but CuI at 4 times. The force constants were fitted to the forces in 138 randomly displaced supercells, without the long-range forces of Born charges, for which the crystal's gap in r²SCAN is too narrow.", "By direction, the solution came to 0.77 W/(m K) along a, 0.90 along b and 1.01 along c, and its principal values are 0.74, 0.85 and 1.07. The lowest lies 29° from a.", "The heat capacity is 2.79 MJ/(m³ K). In displacements as large as classical thermal motion's, the cubic forces are 26% of the harmonic ones. The strongest bonds set that figure, which says little of a loosely held atom. Over all the modes, most of which carry little heat, the phonons' widths are on average 27.0% of their frequencies, and would be 8.9% without four-phonon scattering. Four-phonon collisions make 46% of the scattering of those that carry the heat.", "Half of the heat is carried by phonons below 75 cm⁻¹, and nine tenths below 456, in a spectrum that reaches 716 and whose widest gap runs from 665 to 715. Half is carried by free paths of over 0.49 nm, in modes that hold 4.1% of the heat capacity. Half is carried by phonons that are faster than 1.9 km/s, and half by those that live longer than 0.21 ps. These medians follow whichever modes still carry the heat, so more scattering can raise them.", "By frequency, in steps of 50 cm⁻¹ from zero, the shares of the heat are 45, 8, 5, 5, 4, 5, 2, 2, 9 and 12%, with 3% above 500. By branch, counted from the lowest at each wavevector, the first 6 carry 22, 13, 9, 2, 1 and 1%, and the other 42 together 52%.", "These are the 8 modes with the largest shares of the heat on this mesh of 405 wavevectors, each with its number of equivalent wavevectors, its frequency, speed and lifetime, and their joint share: branch 1 at q = (1/9, 1/9, 0), ×2, 6 cm⁻¹, 3.5 km/s, 4.5 ps, 3.1%; branch 2 at q = (1/9, 0, 1/5), ×2, 16 cm⁻¹, 2.7 km/s, 2.9 ps, 1.4%; branch 1 at q = (1/9, 0, 0), ×2, 7 cm⁻¹, 2.5 km/s, 3.5 ps, 1.4%; branch 1 at q = (0, 1/9, 0), ×2, 8 cm⁻¹, 1.5 km/s, 11 ps, 1.2%; branch 1 at q = (2/9, 1/9, 0), ×2, 12 cm⁻¹, 3.1 km/s, 2.4 ps, 1.0%; branch 2 at q = (1/9, 0, 0), ×2, 14 cm⁻¹, 2.0 km/s, 3.9 ps, 1.0%; branch 1 at q = (0, 0, 1/5), ×2, 7 cm⁻¹, 1.8 km/s, 3.7 ps, 1.0%; branch 1 at q = (1/9, 0, 1/5), ×2, 11 cm⁻¹, 2.5 km/s, 2.4 ps, 0.9%. The modes nearest Γ also stand for the longer waves that the mesh misses, so their shares, and those of the lowest frequencies, depend on the mesh. The four-phonon rates are sampled at random, so the lifetime and share of a mode that is scattered mostly that way can be far off.", "It would be 45% higher without four-phonon scattering, the same with one isotope of each element, and 1% lower by relaxation times, which treat every collision as resisting the flow. Tunnelling between modes gives 71% of it, or 0.63 W/(m K), which is left out of the shares of the heat above. Our own correction for the longest sound waves, which phono3py's mesh samples poorly, gives 2% of the conductivity. In grains of 100 nm, whose walls scatter every phonon, it is 0.88 W/(m K), or 100% as much. That includes 0.63 W/(m K) of tunnelling, which was calculated again with the walls' scattering added to the modes' widths. Of the heat in those grains, tunnelling aside, half is carried below 82 cm⁻¹ and nine tenths below 456, and the lowest three branches carry 43%. With tunnelling, the conductivity within such a grain is 0.76 W/(m K) along a, 0.89 along b and 1.01 along c. Tunnelling isn't calculated again for the mean values without four-phonon scattering and with one isotope of each element, but is held at 0.63 W/(m K).", "By the fitted force constants, the lowest optical mode at Γ is 46 cm⁻¹, with 48% of its kinetic energy on Ag (21% on Ag3 and 14% on Ag2), 36% on F and 15% on As; and the lowest mode of the waves that double the cell, at q = (0, 0, 1/2), is 22 cm⁻¹, with 68% of its kinetic energy on Ag (34% on Ag3 and 34% on Ag1) and 32% on F (12% on F5 and 11% on F2). Under 40 cm⁻¹ the fit can be off by tens of cm⁻¹, and can hide a weak instability. A mode can be low because its atoms are heavy, so these shares needn't show which atom is held most loosely.", "At 600 K its phonons are strongly damped. Heat then also shifts their frequencies, which is left out, and can change the value by a third or more.", "A separate calculation of its harmonic spectrum, by frozen waves, found no imaginary mode at its own wavevectors.", "The remaining notes are on the crystal's structure and ground state.", "Its opposed Ag moments are equal, as in an antiferromagnet, and it counts as ferrimagnetic only because no symmetry relates their sites.", "Without a U, the gap in r²SCAN of a compound with moments on an open d shell can be several times too narrow."]}, "run_times": {"this_property": ["Drawing of randomly displaced supercells: 2 s on 4 vCPUs (AMD EPYC).", "r²SCAN single point, 146 runs (spin-polarised): from 32 s (48 atoms, 24 k-points) to 3.5 min (80 atoms, 48 k-points) on 16 vCPUs, summing to 2.9 h.", "phono3py and FourPhonon, phonon Boltzmann transport with three-phonon scattering and randomly sampled four-phonon processes, after a fit of force constants to given forces (16 atoms, 405 three-phonon q-points): 10 min on 16 vCPUs (AMD EPYC).", "Together these used 50 vCPU-hours."]}}